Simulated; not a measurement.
{"formula": "LaSmNI2Br", "space_group": "C2/m", "property": "refractive index and optical absorption", "method": {"name": "r²SCAN+rVV10 by independent particles, moved to HSE06's gap, without excitons, local fields, phonons or spin–orbit coupling", "program": "our DFT code", "known_error": "We have no test with 4f electrons held in the core, and in our tests on 54 other crystals with direct gaps over 1.2 eV, it missed the refractive index measured below the gap by 3% on average."}, "notes": ["The onsets share the error of HSE06's gap. In our tests on six semiconductors with 4f electrons in the core, HSE06's gap was narrower than the measured one, mostly an edge of absorption, by 0.35 eV on average and by up to 0.6.", "Coordinates of k are in the reciprocal axes of the conventional cell.", "The remaining notes are on the crystal's structure and ground state.", "Sm is calculated as trivalent, with its 4f electrons held in the core, so their moment and levels are left out. Its PAW file is pslibrary's, regenerated with an added f projector that was set by agreement with VASP.", "Sm's empty 4f level may really lie below the conduction band, and narrow the gap.", "The gap of a halide in r²SCAN+rVV10 is typically 25 to 35% too narrow, by our tests.", "With spin–orbit coupling a gap in r²SCAN+rVV10 is usually too narrow, so it needn't be nearer the real one than the gap without.", "The ground state's values with spin–orbit coupling are our DFT code's without it, plus the changes that VASP finds in r²SCAN, since our DFT code can't add it with our PAW files that hold 4f electrons in the core."], "caution": "Some of these results are doubtful; see the notes after them.", "values": {"refractive_index_at_long_wavelengths": 2.22, "electronic_permittivity": 4.94, "refractive_index_at_589_nm": 2.33, "refractive_index_at_589_nm_by_polarisation": {"at 6° from a": 2.29, "along b": 2.31, "nearly perpendicular to the ab plane": 2.39}, "birefringence_at_long_wavelengths": 0.078, "birefringence_at_589_nm": 0.098, "abbe_number": null, "onset_of_direct_absorption_at_1_per_μm_eV": 2.77, "onset_above_band_gap_eV": 0.33, "onset_of_direct_absorption_at_10_per_μm_eV": 4.04, "direct_absorption_at_589_nm_per_μm": 0, "efficiency_of_an_ideal_solar_cell_0.5_μm_thick_by_direct_absorption_percent": 6.8}, "structure": {"cell": {"a": 17.685, "b": 4.114, "c": 11.612, "beta": 119.28}, "sites": [["La", "4i", 0.1289, 0, 0.2779], ["Sm", "4i", 0.4193, 0, 0.0425], ["N", "4i", 0.4318, 0, 0.8527], ["I", "4i", 0.0604, 0, 0.7367], ["I", "4i", 0.3432, 0, 0.4764], ["Br", "4i", 0.2141, 0, 0.1037]], "relaxed_in": "r²SCAN+rVV10", "starting_structure": "a calculated one from the Open Quantum Materials Database"}, "ground_state": {"method": "r²SCAN+rVV10", "program": "our DFT code", "energy_above_hull_meV_per_atom": 17, "magnetic_order_without_4f_moments": "none"}, "notes_on_the_results": {"notes": ["Every transition is moved up by 0.55 eV, which makes the least direct gap 2.60 eV, as in HSE06. The band gap in HSE06 is 2.44 eV, and without phonons nothing is absorbed between the two.", "The transition across r²SCAN+rVV10's least direct gap, at the zone-boundary point k = (1, 0, 0), is forbidden or nearly so: its Kane energy 2|p|²/m is under 0.01 eV. The first transition at that point whose mean Kane energy is 1 eV or more lies 2.61 eV higher.", "Some polarisation reaches 1 per μm at 2.72 eV, and at 2.96 eV all of them do, a spread of 0.24 eV. The first polarisation lies along b and the last at 11° from a, 90° apart.", "Up to 10 eV, the mean ε₂, smoothed by 0.1 eV, has a peak of 7.3 at 7.4 eV.", "The mean index rises by 0.1034 from 656 to 486 nm, for an Abbe number of 12.9, which doesn't count, since the crystal absorbs at or near those wavelengths.", "Sunlight (AM1.5G) offers 6.9 mA/cm² above the band gap of 2.44 eV, of which a film 500 nm thick on a mirror, with no reflection at its front, absorbs 3.5 by direct transitions. With only the radiative loss of a perfect absorber with that gap, a film's efficiency would be 6.8%.", "Local fields would lower the index and the absorption most for light polarised perpendicular to its layers. In our tests on four layered semiconductors, that index less the one within the layers was 0.2 to 0.6 too high, so a large birefringence may be half the real one, and a small one many times too small or of the wrong sign. If p, d or f levels of I form a band edge, spin–orbit coupling mixes them, which can brighten a weak or forbidden transition, though not one that parity forbids, and can shrink the spread between polarisations. The 4f electrons of Sm are held in the core, so every transition from or to them is missing, and the real crystal can absorb light below these onsets. r²SCAN+rVV10 misplaces the f levels of La, so the transitions from or to them are unreliable.", "Spin–orbit coupling, which is left out, narrows the least direct gap by an estimated 0.18 eV, and may move the onsets by as much.", "The remaining notes are on the crystal's structure and ground state.", "The ground state's band edges weren't searched for again with spin–orbit coupling, so its gap with that may be too wide."]}, "run_times": {"this_property": ["Our DFT code, HSE06 single point with band energies (12 atoms, 36 k-points, bands at 3 k-points): 5.8 min on 16 vCPUs (Intel Xeon).", "Our DFT code, r²SCAN+rVV10 single point with independent-particle optics (12 atoms, 54 k-points, 167 bands, k·p interpolation between the k-points): 2.7 min on 4 vCPUs (Intel Xeon).", "Our DFT code, r²SCAN+rVV10 single point with independent-particle optics (12 atoms, 54 k-points, 1 k-point for the optics, 58 empty bands): 99 s on 4 vCPUs (Intel Xeon).", "Together these used 1.8 vCPU-hours."]}}